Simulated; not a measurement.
{"material": "amorphous Ta₄₅Nb₃₁Hf₁₈Al₆ oxide", "family": "amorphous high-κ oxides", "design": {"base": "Ta", "second": "Al", "second_percent": 6, "third": "Nb", "third_percent": 31, "fourth": "Hf", "fourth_percent": 18, "nitrogen": 0}, "nominal_atomic_percent": {"Al": 1.79, "Hf": 5.37, "Nb": 9.25, "O": 70.15, "Ta": 13.43}, "method": "One cell of this glass, which learned potentials quenched from the melt and DFT then relaxed. One cell's values scatter about the glass's. Springs kept the hot anions from pairing. So fast a quench leaves more disorder than a real glass has, and the composition may really crystallise or unmix. VASP then calculated the cells in r²SCAN+rVV10 at one k-point, without spin. A cell counts as relaxed if no force is over 0.15 eV/Å. A learned potential proposes how the ions follow a strain or a field, and directions in which it slides are pinned. That can leave one cell's modulus a fifth too high. The moduli are Voigt's averages, an upper bound. Neighbours are counted within 1.32 times the cation's usual distance to its three nearest anions, and their means are over the cations. The mean bond length averages each kind of bond's median. The formation energy is from the elements' crystals and molecules, whose runs had their own cutoff and k-meshes, with no correction. The electrons' responses are plain r²SCAN's. The spectrum is of independent electrons on a finer mesh, with the empty bands raised by HSE06's shift. Tauc's line is fitted where α is 30,000 to 200,000 per cm, and no gap is given where it ends well below the cells' lowest transitions. The index is at 633 nm, from ε∞ in a finite field, with that spectrum's dispersion.", "check_against_measurements": {"summary": "Against measurements on dense films and bulk glasses of oxides and oxynitrides, this method's mean error, and its root-mean-square error in a change, were: density 1% low and 5% (45 cases); Young's modulus 18% low and 21% (29 cases); index 1% high and 3% (34 cases); dielectric constant κ 3% low and 37% (76 cases); Tauc gap 13% low and 23% (31 cases, and 1 with no value). Over amorphous materials of all sorts, they were 1% high and 2% for 50 bond lengths, and 1% high and 13% for 53 coordination numbers. No formation energy or thermal conductivity was compared.", "properties": {"density": {"bar": "met", "least_change_taken_as_resolved": "12%"}, "Young's modulus": {"bar": "missed, with an error in a change of 21% (23% among films), against a bar of 11% and 64% for predicting no change", "least_change_taken_as_resolved": "26%"}, "refractive index": {"bar": "missed, with an error in a change of 4.1% among films, against a bar of 3.5% and 19% for predicting no change", "least_change_taken_as_resolved": "7%"}, "dielectric constant κ": {"bar": "missed, with an error in a change of 37% (45% among films), against a bar of 15% and 90% for predicting no change", "least_change_taken_as_resolved": "57%"}, "Tauc gap": {"bar": "missed, with an error in a change of 23%, against a bar of 9% and 39% for predicting no change", "least_change_taken_as_resolved": "26%"}, "mean bond length": {"bar": "missed, with an error in a change of 2.7% among films, against a bar of 2% and 22% for predicting no change", "least_change_taken_as_resolved": "4%"}, "mean coordination number": {"bar": "missed, with an error in a change of 13% (15% among films), against a bar of 10% and 69% for predicting no change", "least_change_taken_as_resolved": "17%"}}}, "atoms_in_the_cell": {"Al": 2, "Hf": 5, "Nb": 9, "O": 68, "Ta": 13}, "density_g_per_cm3": 6.411, "youngs_modulus_gpa": 99.927, "mean_coordination": 5.724, "mean_bond_length_angstrom": 1.986, "formation_energy_ev_per_atom": -3.096, "static_dielectric_constant": 16.249, "refractive_index": 2.06, "tauc_gap_ev": 4.512, "bulk_modulus_gpa": 76.321, "shear_modulus_gpa": 38.98, "electronic_dielectric_constant": 4.07, "hse06_gap_between_levels_at_gamma_ev": 4.583, "failures": [], "structure_from_the_learned_potential": {"cubic_cell_side_angstrom": 11.083, "positions_angstrom": {"Al": [[10.69, 0.318, 0.722], [8.145, 6.141, 9.171]], "Hf": [[4.2, 3.21, 6.653], [10.831, 9.912, 3.482], [4.687, 3.801, 1.209], [4.033, 8.89, 9.828], [7.821, 4.26, 3.069]], "Nb": [[2.844, 7.7, 2.781], [0.824, 9.33, 9.28], [7.306, 0.96, 1.507], [2.776, 0.955, 8.317], [4.507, 5.525, 4.229], [0.207, 2.361, 7.324], [6.467, 1.886, 9.263], [4.235, 0.959, 0.129], [2.472, 0.345, 3.314]], "O": [[8.276, 9.191, 10.724], [6.99, 6.556, 10.369], [10.977, 8.564, 7.855], [7.627, 5.158, 7.845], [6.875, 10.825, 2.736], [2.073, 6.734, 1.225], [9.46, 5.371, 10.034], [7.999, 3.938, 5.193], [7.445, 2.26, 3.094], [9.659, 1.414, 6.633], [5.225, 2.776, 10.552], [3.138, 9.436, 2.594], [9.407, 5.323, 3.523], [0.834, 0.273, 2.125], [4.63, 6.731, 2.483], [3.631, 10.358, 0.196], [9.531, 0.347, 3.978], [2.353, 1.951, 4.257], [7.54, 0.322, 8.832], [5.998, 2.62, 7.685], [10.455, 6.65, 1.502], [1.036, 3.21, 2.449], [0.349, 4.489, 0.233], [9.558, 8.24, 3.185], [5.268, 5.123, 6.124], [8.317, 9.745, 7.072], [0.999, 8.128, 3.343], [3.001, 1.777, 1.514], [2.864, 4.1, 0.122], [3.038, 4.383, 5.366], [3.398, 7.016, 4.548], [2.588, 10.031, 8.646], [5.0, 8.184, 0.337], [3.745, 4.302, 2.97], [4.595, 0.685, 9.229], [3.977, 7.078, 8.974], [8.883, 3.757, 1.292], [5.84, 9.155, 8.901], [0.339, 3.37, 5.583], [8.998, 0.831, 0.873], [7.996, 2.827, 9.931], [0.856, 0.62, 7.842], [1.582, 5.763, 9.487], [5.23, 2.743, 4.872], [7.624, 7.49, 1.677], [8.545, 7.731, 8.428], [1.951, 8.225, 10.287], [6.445, 5.617, 4.041], [10.584, 7.914, 10.529], [0.035, 10.625, 10.258], [5.4, 1.897, 1.883], [2.117, 2.761, 7.586], [3.839, 1.186, 6.831], [10.199, 9.795, 1.486], [4.037, 4.279, 8.351], [6.393, 4.78, 1.652], [10.012, 9.543, 5.443], [8.022, 7.06, 5.905], [10.543, 3.172, 8.723], [7.01, 0.532, 5.377], [4.338, 0.233, 3.856], [6.244, 0.48, 11.072], [2.507, 1.65, 10.186], [1.448, 10.524, 4.498], [4.742, 5.491, 11.05], [10.593, 6.964, 5.571], [10.989, 2.042, 0.059], [1.128, 5.527, 3.68]], "Ta": [[9.295, 8.19, 1.075], [8.827, 0.102, 5.68], [7.611, 9.518, 8.99], [6.042, 6.75, 0.877], [5.882, 1.263, 4.016], [1.52, 2.869, 0.683], [3.458, 5.421, 9.61], [10.657, 6.647, 3.686], [0.708, 6.465, 11.055], [9.615, 3.613, 10.703], [9.481, 8.094, 6.648], [7.193, 5.328, 6.048], [1.591, 3.745, 4.253]]}}, "structure_relaxed_by_dft": {"cubic_cell_side_angstrom": 11.06, "positions_angstrom": {"Al": [[10.667, 0.318, 0.701], [8.137, 6.134, 9.168]], "Hf": [[4.178, 3.191, 6.644], [10.799, 9.903, 3.462], [4.66, 3.791, 1.216], [4.022, 8.859, 9.808], [7.804, 4.248, 3.082]], "Nb": [[2.834, 7.673, 2.773], [0.801, 9.28, 9.273], [7.308, 0.967, 1.507], [2.758, 0.938, 8.293], [4.478, 5.509, 4.264], [0.203, 2.368, 7.294], [6.45, 1.888, 9.237], [4.237, 0.955, 0.132], [2.474, 0.339, 3.288]], "O": [[8.256, 9.179, 10.712], [7.01, 6.539, 10.39], [10.957, 8.537, 7.825], [7.616, 5.141, 7.849], [6.886, 10.785, 2.707], [2.076, 6.696, 1.224], [9.476, 5.381, 10.015], [7.984, 3.904, 5.189], [7.448, 2.244, 3.104], [9.633, 1.424, 6.616], [5.198, 2.774, 10.544], [3.123, 9.41, 2.572], [9.39, 5.317, 3.512], [0.855, 0.285, 2.081], [4.614, 6.695, 2.493], [3.614, 10.342, 0.201], [9.522, 0.368, 3.952], [2.384, 1.944, 4.248], [7.524, 0.339, 8.805], [5.982, 2.626, 7.657], [10.446, 6.648, 1.498], [1.023, 3.186, 2.437], [0.351, 4.468, 0.228], [9.537, 8.227, 3.178], [5.245, 5.106, 6.143], [8.315, 9.736, 7.063], [0.997, 8.126, 3.34], [3.033, 1.82, 1.509], [2.855, 4.113, 0.121], [3.028, 4.378, 5.376], [3.386, 7.006, 4.561], [2.568, 9.998, 8.65], [4.974, 8.164, 0.348], [3.712, 4.291, 2.988], [4.583, 0.693, 9.204], [3.979, 7.063, 8.945], [8.853, 3.756, 1.294], [5.828, 9.143, 8.89], [0.349, 3.351, 5.55], [8.988, 0.836, 0.839], [7.966, 2.848, 9.908], [0.85, 0.617, 7.786], [1.571, 5.746, 9.452], [5.202, 2.754, 4.852], [7.595, 7.487, 1.721], [8.518, 7.716, 8.408], [1.955, 8.193, 10.292], [6.43, 5.607, 4.062], [10.565, 7.915, 10.492], [0.039, 10.616, 10.217], [5.408, 1.89, 1.906], [2.12, 2.754, 7.578], [3.828, 1.161, 6.813], [10.177, 9.784, 1.478], [4.026, 4.254, 8.347], [6.366, 4.761, 1.674], [9.972, 9.522, 5.403], [7.993, 7.039, 5.889], [10.516, 3.166, 8.711], [6.977, 0.517, 5.361], [4.338, 0.224, 3.818], [6.231, 0.489, 11.042], [2.491, 1.657, 10.168], [1.444, 10.508, 4.477], [4.739, 5.486, 11.042], [10.585, 6.945, 5.56], [10.954, 2.044, 0.049], [1.161, 5.528, 3.659]], "Ta": [[9.262, 8.173, 1.083], [8.806, 0.109, 5.658], [7.601, 9.504, 8.97], [6.025, 6.734, 0.913], [5.87, 1.272, 4.002], [1.519, 2.862, 0.655], [3.448, 5.407, 9.596], [10.656, 6.635, 3.676], [0.704, 6.453, 11.021], [9.597, 3.604, 10.676], [9.455, 8.075, 6.627], [7.175, 5.302, 6.047], [1.607, 3.727, 4.216]]}}, "run_times": ["melt and quench on the learned potential PET-MAD-S 1.6 (with VASP's single points, to correct its pressure), 6 runs (97 to 101 atoms): 6,293 to 7,910 s each on 4 vCPUs (AMD EPYC).", "r²SCAN+rVV10 relaxation in VASP, 6 runs (97 to 101 atoms): 368 to 1,012 s each on 16 vCPUs (AMD EPYC, Intel Xeon).", "r²SCAN response to a field in VASP, 4 runs (97 to 101 atoms): 1,106 to 3,997 s each on 16 vCPUs (AMD EPYC, Intel Xeon).", "r²SCAN+rVV10 force constants in VASP, 4 runs (97 to 101 atoms): 606 to 1,126 s each on 16 vCPUs (AMD EPYC).", "r²SCAN+rVV10 elastic constants in VASP, 6 runs (97 to 101 atoms): 772 to 1,915 s each on 16 vCPUs (AMD EPYC, Intel Xeon).", "HSE06 levels in VASP, 4 runs (97 to 101 atoms): 238 to 292 s each on 16 vCPUs (AMD EPYC, Intel Xeon).", "r²SCAN optical spectrum in VASP, 4 runs (97 to 101 atoms): 566 to 871 s each on 16 vCPUs (AMD EPYC, Intel Xeon)."]}